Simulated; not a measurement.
{"formula": "AlN", "space_group": "P6_3mc", "property": "point defect", "of": {"defect": "Ag on Al's site"}, "method": {"name": "DD-RSH-CAM supercell at one k-point, with the atoms relaxed from where r²SCAN left them after a search in PBEsol, and corrected for its size, with r²SCAN's changes of energy in a larger supercell of 156 atoms", "program": "VASP 6.6.1, with our DFT code for the band gap and the permittivities, and pydefect 0.10.1 for the correction", "known_error": "Only four levels of V to Ni in semiconductors were checked, which were 0.5 eV from measured ones on average and up to 1.2; those tests had no larger supercell, no relaxation in the hybrid and no 4d or 5d guest. This method failed a later check on impurities of many sorts, though it would have passed without the cases in Ge. It missed 6 of 24 measured levels, and we allowed at most a fifth. With each missed one put at a band edge, it was off by 19% of the gap on average, and a guess of mid-gap by 28%. That leaves out 82 more, which it hadn't settled or hadn't been run for. Of the 17 in hosts other than Ge it missed 3, and was off by 14%, against that guess's 25%."}, "notes": ["Charges from +4 to −4 were calculated, in a supercell of 64 atoms whose images lie 9.6 Å apart. There, at one mean-value k-point, away from Γ, VASP relaxed 42 defect structures with PBEsol, and then, with r²SCAN, the best at each charge that the defect held. A relaxation stops, often at its first step in the second functional, once it is predicted to gain under 4 meV more in the first or 8 meV in the second, and that gain is counted. One that runs out of steps may have up to 50 meV left. The size correction (after Kumagai and Oba) uses a static permittivity of 7.7 to 9.1 by axis.", "Each charge's spin was chosen at a k-point that splits degenerate levels, and in PBEsol unless another came close there, so a higher one may be the true one. Only the nearest neighbours are listed, so longer bonds may be left out.", "The remaining notes are on the crystal's structure and ground state.", "The gap in r²SCAN is typically 20 to 30% too narrow, by our tests."], "caution": "Some of these results are doubtful; see the notes after them.", "structure": {"cell": {"a": 3.107, "c": 4.979}, "sites": [["Al", "2b", "1/3", "2/3", 0], ["N", "2b", "1/3", "2/3", 0.3816]], "relaxed_in": "r²SCAN", "starting_structure": "a measured one from the Crystallography Open Database"}, "values": {"host_band_gap_eV": 6.47, "stable_charges": [4, 1, 0, -1, -2], "transition_levels": [{"charges": "+4/+1", "above_valence_band_eV": 0.22, "below_conduction_band_eV": 6.25}, {"charges": "+1/0", "above_valence_band_eV": 1.74, "below_conduction_band_eV": 4.73}, {"charges": "0/-1", "above_valence_band_eV": 2.3, "below_conduction_band_eV": 4.17}, {"charges": "-1/-2", "above_valence_band_eV": 3.04, "below_conduction_band_eV": 3.43}], "capture_of_a_carrier": {"charge_before": -1, "captures": "electron", "zero_phonon_line_eV": 3.43, "relaxation_energy_eV": 0.63, "mean_phonon_energy_meV": 77, "huang_rhys_factor": 8.1, "classical_barrier_to_nonradiative_capture_eV": 3.15, "emission_peak_if_radiative_eV": 2.81, "emission_width_at_300_K_eV": 0.54}}, "ground_state": {"method": "r²SCAN", "program": "our DFT code", "energy_above_hull_meV_per_atom": 0, "magnetic_order": "none"}, "notes_on_the_results": {"notes": ["VASP then relaxed the perfect cell and nine of the defect's structures in DD-RSH-CAM, on the same lattice. The perfect cell's atoms hardly moved. The valence-band top is the perfect cell's highest level, moved by r²SCAN's step from its k-point to the true top, and the gap of 6.5 eV is DD-RSH-CAM's by our DFT code. DD-RSH-CAM's share of exact exchange falls from 100% at short range to 24% at long range, which is the inverse of the crystal's electronic permittivity, and is half way between at 0.3 Å.", "With r²SCAN, VASP also relaxed the states that are stable or nearly so in a larger supercell, of 156 atoms whose images lie 12.3 Å apart, and corrected them likewise. That changed their energies by −0.01 eV at +1, +0.04 eV at 0, −0.02 eV at −1 and −0.01 eV at −2. DD-RSH-CAM wasn't run in that cell, and its energies at those charges are given the same changes.", "As the Fermi level rises through the gap, the defect's charge goes from +4 to +1, then 0, then −1, then −2. (+4/+1) lies 0.22 eV above the valence-band top and 6.25 eV below the conduction-band bottom. It takes more than one electron at once (negative U), and there the charge +3 lies 0.10 eV higher and +2 lies 1.36 eV higher. (+1/0) lies 1.74 eV above the valence-band top and 4.73 eV below the conduction-band bottom. (0/−1) lies 2.30 eV above the valence-band top and 4.17 eV below the conduction-band bottom. (−1/−2) lies 3.04 eV above the valence-band top and 3.43 eV below the conduction-band bottom.", "Counting from the valence-band top, the study from r²SCAN's energies, in HSE06's gap of 5.6 eV, has (+1/0) at 1.28 eV; (0/−1) at 1.97 eV; (−1/−2) at 2.77 eV. That puts (+1/0) 4.32 eV, (0/−1) 3.62 eV and (−1/−2) 2.83 eV below HSE06's conduction-band bottom.", "At a charge of −2, it has 4 N at 2.24 Å, where Al had 4 N at 1.89 Å. At a charge of −1, with one unpaired electron and 69% of the atoms' spin on one N and one Ag, it has 4 N at 2.16 to 2.19 Å, where Al had 4 N at 1.89 Å. At a charge of 0, with two unpaired electrons and 83% of the atoms' spin on three N and one Ag, it has 4 N at 2.14 to 2.18 Å, where Al had 4 N at 1.89 Å. At a charge of +1, with three unpaired electrons and 84% of the atoms' spin on four N and one Ag, it has 4 N at 2.15 Å, where Al had 4 N at 1.89 Å. At a charge of +4, it has 3 N at 2.13 to 2.20 Å, where Al had 4 N at 1.89 Å (of which 1 N is now 2.81 Å away), and lies 0.7 Å off the site, and one N atom has moved 2.3 Å off its site, and two N have formed a bond of 1.12 Å.", "The defect's own relaxation in DD-RSH-CAM gained 0.29 eV at +4, 0.18 eV at +3, 0.04 eV at +2, 0.02 eV at +1, 0.03 eV at 0, 0.01 eV at −1, 0.01 eV at −2, 0.01 eV at −3 and 0.02 eV at −4.", "At a charge of −1 the defect can capture an electron from the conduction-band bottom, which frees 3.43 eV. The atoms then move, by 1.7 amu^½ Å in mass-weighted distance, and give 0.63 eV to phonons, so the emission peaks at 2.81 eV. Of that relaxation, 0.23 eV is the correction for the cell's size, mostly for the ions' polarisation beyond it. The motion and its forces are only those within the cell. By the forces that set off that motion, the phonons' mean energy is 77 meV, and so the Huang–Rhys factor is 8.1. That makes the band 0.52 eV wide at half its height in the cold, and 0.54 eV at 300 K. The two states' parabolas cross 3.1 eV up, which is the classical barrier to capture without light. Any error in DD-RSH-CAM's gap passes into these energies. Stiff modes rule the phonons' mean energy, so the Huang–Rhys factor is a lower bound. This isn't the light of a transition within Ag's own d or f shells, which wasn't calculated. This hybrid's light wasn't checked against measurement.", "Where Ag has a partly filled d or f shell, its levels are less sure, since its starting structures and spins come from semilocal functionals, and a hybrid too can misplace such a shell. That near the valence-band top, and at so high a charge, (+4/+1) may not lie in the gap at all, given the error of the correction for the cell's size.", "The functionals r²SCAN, HSE06 and DD-RSH-CAM agree that this defect can turn positive (a donor level) or negative (an acceptor level), but not on its charges: in r²SCAN and HSE06 it is stable at a charge of +1, 0, −1 and −2; in DD-RSH-CAM at +4, +1, 0, −1 and −2. A level counts here however deep it is, and needn't dope the crystal. Of the levels that can be compared, (+1/0) differs most: r²SCAN, HSE06 and DD-RSH-CAM put it 23%, 18% and 27% of the way up their gaps, and differ by 9% of the gap. These results aren't independent: each hybrid starts from r²SCAN's structures and spins and tries no other charge, and r²SCAN takes HSE06's band edges.", "Across a series of dopants on Al's site in this crystal, r²SCAN, HSE06 and DD-RSH-CAM mostly agree on the trend of the levels that all three give as values. Among 11 dopants, 52 pairs of those levels have the same charges and lie at least 5% of the gap apart in some functional, and all three put 49 of these pairs in the same order. That leaves out any level that one of them doesn't settle, on which they may agree less. On whether a dopant can turn positive, negative, both or neither anywhere in the gap, they agree for 10 of the 13 whose stable charges all three give.", "The remaining notes are on the crystal's structure and ground state.", "Only estimates put some other structures of this formula higher, so one may still be lower. They rest partly on a stored DFT result in our DFT code's r²SCAN, and partly on structures that a learned potential relaxed, and DFT didn't."]}, "run_times": {"this_property": ["Our DFT code, r²SCAN DFPT permittivity and Born charges with their ground state (4 atoms, 320 k-points, further k-points of its own for the field's response): 12 s on 4 vCPUs (Intel Xeon).", "Our DFT code, RPA@r²SCAN dielectric matrix at one q-point with its ground state (4 atoms, 18 k-points, 374 empty bands, 150 eV screening cutoff): 3 s on 4 vCPUs (AMD EPYC).", "Our DFT code, DD-RSH-CAM single point (4 atoms, 144 k-points): 3 s on 16 vCPUs (AMD EPYC).", "Our DFT code, r²SCAN single point (4 atoms, 320 k-points): 4 s on 4 vCPUs (AMD EPYC).", "Our DFT code, HSE06 single point (4 atoms, 144 k-points): 3 s on 16 vCPUs (AMD EPYC).", "Our DFT code, r²SCAN single point with band energies (4 atoms, 600 k-points, bands at 4 k-points): 4 s on 4 vCPUs (AMD EPYC).", "Our DFT code, r²SCAN DFPT Γ-point phonons, permittivity and Born charges with their ground state (4 atoms, 320 k-points, further k-points of its own for the field's response): 8 s on 4 vCPUs (Intel Xeon).", "pydefect, finite-size charge corrections, 56 runs: 1 to 4 s each on 4 vCPUs, summing to 2.4 min.", "Its runs, timed or not, include those on the perfect crystal, and the semilocal search for the defect's structures."]}}